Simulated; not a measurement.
{"formula": "MnTaO4", "space_group": "C2/m", "property": "band gap", "method": {"name": "HSE06, without phonons or spin–orbit coupling, but for the values that name the coupling", "program": "dft", "known_error": "In our tests on 44 magnetic insulators of 3d metals, HSE06 missed the measured gap, mostly an edge of absorption, by 0.7 eV on average, and was usually too wide."}, "notes": ["HSE06's band edges were sought on its k-mesh, at points where the ground state's bands lie at or near their edges, and where its own levels pointed to a narrower gap. So a place that symmetry doesn't fix is usually taken from those bands, and is only rough.", "Excitations within a partly filled d shell can absorb light far below this gap.", "That is with the moments along c, and is only an estimate, since a magnet's band edges may be other states in the two methods.", "Coordinates of k are in the reciprocal axes of the conventional cell.", "The remaining notes are on the crystal's structure and ground state.", "r²SCAN+U can choose the wrong magnetic order, or give one to a crystal that really has none."], "caution": "The crystal's structure or ground state is in some doubt; see the notes after the results.", "structure": {"cell": {"a": 13.091, "b": 3.828, "c": 6.505, "beta": 109.33}, "sites": [["Mn", "4i", 0.1972, 0, 0.3207], ["Ta", "4i", 0.1019, 0, 0.7234], ["O", "4i", 0.05, 0, 0.3623], ["O", "4i", 0.144, 0, 0.0217], ["O", "4i", 0.251, 0, 0.6372], ["O", "4i", 0.371, 0, 0.3021]], "relaxed_in": "r²SCAN+U (U = 1.7 eV on Mn)", "starting_structure": "a calculated one from the Alexandria database"}, "values": {"band_gap_eV": 2.85, "gap_type": "indirect", "valence_top_at": "near k = (0.96, 0.42, −0.46)", "conduction_bottom_at": "zone-boundary point k = (1, 0, −0.5)", "least_direct_gap_eV": 3.33, "least_direct_gap_at": "near k = (0, 0.12, 0.5)", "band_gap_with_spin_orbit_eV": 2.85, "sizes_of_the_largest_moments_within_atomic_spheres_μB": {"Mn": 3.24}}, "ground_state": {"method": "r²SCAN+U", "program": "dft", "energy_above_hull_meV_per_atom": 23, "band_gap_eV": 1.42, "band_gap_with_spin_orbit_eV": 1.42, "magnetic_order": "antiferromagnetic"}, "notes_on_the_results": {"notes": ["Spin–orbit coupling doesn't change the gap in r²SCAN+U on this structure, and so is taken not to change HSE06's.", "The remaining notes are on the crystal's structure and ground state.", "The crystal lies 23 meV per atom above another structure of this formula, one from the Materials Project in space group P-1."]}, "run_times": {"this_property": ["HSE06 single point with band energies (12 atoms, 48 k-points, bands at 6 k-points, spin-polarised): 39 s on 16 vCPUs (AMD EPYC)."]}}